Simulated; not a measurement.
{"material": "amorphous As₂₈Te₆₅Se₇", "nominal_atomic_percent": {"As": 28.0, "Se": 7.0, "Te": 65.0}, "how_its_cells_were_made": "A learned potential (a NEP) cooled 6 melts of about 100 atoms (starting temperature 1200 K) at 0.7 K/ps, under 0.3 GPa, and another, PET-MAD, annealed them. VASP, in r²SCAN+rVV10 without spin, then relaxed each glass's atoms and volume at 0 K. The melts were cooled under a load, which was chosen to bring six trial glasses near their measured densities. So fast a quench leaves more disorder than a real glass has, and the composition may really crystallise or unmix.", "cell": "Number 1 of 6. One cell's values scatter about the glass's.", "atoms_in_the_cell": {"As": 28, "Se": 7, "Te": 65}, "structure": {"method": "A learned potential's quench, last relaxed in r²SCAN+rVV10 by our DFT code.", "cubic_cell_side_angstrom": 15.001, "positions_angstrom": {"As": [[7.07, 1.41, 3.0], [7.62, 8.71, 13.9], [11.32, 14.79, 0.28], [4.14, 10.26, 6.78], [12.85, 8.49, 11.46], [3.66, 6.58, 0.09], [7.38, 2.33, 6.46], [4.13, 13.62, 0.07], [9.75, 7.76, 13.09], [13.41, 12.06, 1.93], [1.47, 1.92, 10.33], [9.76, 4.85, 6.03], [11.23, 11.56, 7.08], [5.58, 11.96, 13.89], [13.68, 14.26, 0.82], [14.24, 11.71, 4.91], [9.34, 11.72, 5.52], [10.44, 12.57, 9.2], [6.84, 0.67, 13.03], [1.9, 9.19, 6.9], [7.62, 14.39, 1.6], [1.24, 8.66, 4.56], [4.22, 11.92, 1.9], [5.2, 10.08, 0.48], [2.79, 2.07, 7.1], [5.4, 14.51, 6.6], [5.47, 8.99, 5.1], [6.24, 7.0, 6.36]], "Se": [[6.69, 2.78, 1.06], [4.71, 0.35, 11.91], [1.97, 3.62, 8.73], [8.13, 14.19, 11.7], [10.81, 9.74, 12.13], [8.75, 3.7, 7.89], [12.59, 11.95, 10.11]], "Te": [[5.18, 11.4, 11.37], [3.09, 13.58, 7.49], [14.28, 6.71, 7.72], [3.94, 6.24, 7.46], [8.64, 10.13, 0.81], [14.65, 3.24, 11.61], [6.01, 1.24, 8.51], [12.44, 5.98, 3.56], [2.36, 5.66, 12.99], [7.18, 6.34, 0.05], [13.38, 8.13, 1.95], [3.49, 0.38, 3.51], [9.43, 2.21, 3.84], [7.2, 7.64, 2.53], [0.34, 1.47, 6.15], [14.68, 10.09, 12.56], [12.27, 1.1, 9.2], [4.75, 8.88, 8.9], [7.61, 10.62, 7.25], [8.38, 6.84, 11.07], [1.73, 5.89, 1.89], [10.45, 9.97, 3.88], [10.49, 7.02, 7.39], [2.34, 13.26, 4.79], [13.32, 6.78, 14.56], [13.02, 3.69, 8.51], [0.44, 11.37, 7.25], [12.97, 9.61, 9.09], [8.34, 12.3, 13.72], [7.44, 3.14, 12.1], [10.05, 13.62, 2.26], [1.14, 2.01, 3.03], [10.87, 3.19, 0.71], [6.33, 12.79, 3.25], [11.38, 4.33, 13.22], [4.28, 3.51, 1.64], [6.46, 5.44, 4.25], [0.89, 11.22, 1.62], [1.82, 12.47, 14.29], [3.9, 3.89, 5.54], [10.64, 5.77, 9.82], [11.47, 12.94, 13.4], [12.51, 13.48, 5.86], [9.15, 10.26, 9.68], [1.62, 9.58, 10.55], [0.79, 6.67, 10.06], [2.68, 12.37, 10.93], [10.07, 2.37, 11.73], [14.76, 1.0, 13.25], [14.86, 0.19, 8.63], [12.84, 9.44, 5.14], [3.09, 9.06, 14.33], [4.76, 6.72, 11.72], [12.21, 10.76, 0.02], [3.6, 8.34, 3.41], [7.07, 13.31, 8.24], [12.1, 3.54, 5.9], [3.7, 2.66, 12.53], [13.93, 0.36, 3.19], [2.25, 2.01, 14.83], [0.72, 6.18, 5.36], [10.15, 5.47, 2.12], [0.1, 4.63, 0.08], [5.35, 4.94, 9.77], [8.95, 0.28, 5.79]]}}, "density": {"method": "The volume that VASP's r²SCAN+rVV10 gave after the learned potential's quench.", "known_error": "It was about 4% under the measured density in 32 chalcogenide glasses and films.", "g_per_cm3": 5.38}, "thermal_conductivity": {"method": "Calculated by the harmonic theory of Allen and Feldman, in r²SCAN+rVV10 without spin, by our plane-wave PAW DFT code. That relaxed the cell's atoms again at its volume, to 0.003 eV/Å, and found its force constants by perturbation theory, at 300 eV and Γ. They were interpolated to 4×4×4 wavevectors, with the long-ranged forces of the Born charges. A mode's diffusivity sums its couplings to the others by the heat flux, and we gave that sum's delta function a Gaussian's standard deviation of 0.28 meV, which is four spacings of the lower half of the modes. The modes have Bose–Einstein statistics, and the structure is frozen at every temperature. Anharmonicity, the long free paths of sound waves, any electrons' heat and a film's interfaces are left out.", "known_error": "It usually reads low, and it failed its check on changes. For about 35 chalcogenide glasses and films at room temperature, it gave a median of about 0.75 of the measured value, and 0.6 to 1.15 for eight in ten. Most bulk selenides read about 0.7, as did Ge₂Sb₂Te₅, the best-measured film, while one laboratory's films and two Te-rich glasses mostly read high. It followed the changes among bulk Ge–Ga–Se glasses, but among like tellurides it did worse than assuming none. Other temperatures are unchecked, and many such glasses soften or crystallise below 600 K.", "at_300_k_w_per_m_k": 0.13, "along_x_y_and_z_at_300_k_w_per_m_k": [0.14, 0.114, 0.137], "by_temperature_w_per_m_k": {"100 K": 0.124, "150 K": 0.128, "200 K": 0.129, "250 K": 0.13, "300 K": 0.13, "400 K": 0.131, "500 K": 0.131, "600 K": 0.131}}, "dielectric_response": {"method": "Perturbation theory in r²SCAN+rVV10 by our DFT code, on one shifted k-point, with the ions' part from the harmonic modes at Γ. One soft mode can dominate that part in a cell.", "known_error": "These weren't checked against measurements, and defect levels in a quenched cell's gap can inflate them. In 99 chalcogenide cells the electronic constant was a median 6% above that of a method in VASP, and the static one 9%. In this cell, the program warned that the k-points may be too few for this response.", "electronic_dielectric_constant": 16.4, "static_dielectric_constant": 32.2, "mean_born_charges_e": {"As": 0.91, "Se": -1.49, "Te": -0.23}}, "run_times": ["r²SCAN+rVV10 relaxation, perturbation theory with a field and Allen–Feldman sums in our DFT code (100 atoms): 3,333 s on 16 vCPUs (AMD EPYC)."]}